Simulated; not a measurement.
{"formula": "NbNi5", "space_group": "F-43m", "property": "electric field gradients and quadrupole couplings", "method": {"name": "r²SCAN", "program": "our DFT code", "known_error": "In our tests on 74 crystals, none a known magnet or with a U, 83 quadrupole couplings lay typically 10% from the measured ones, but small ones can be far off, and in four salts with nearly degenerate d orbitals Fe's Mössbauer splittings were mostly 1.6 to 3 times too large."}, "notes": ["The gradients are for atoms at rest. Vzz is the tensor's principal value of largest size. A coupling is the size of eQVzz/h, for the isotope's tabulated quadrupole moment Q (Stone, IAEA, INDC(NDS)-0833, 2021). A site's number counts its element's sites in the structure's order.", "The gradients are those of the magnetic state, whose order, uneven filling of the orbitals or slight distortion can give a site a gradient or an asymmetry that the structure's symmetry forbids. Where it makes a site's atoms differ, the largest is given. An NQR line leaves out the hyperfine field of that order, which would split it."], "caution": "Some of these results are doubtful; see the notes after them.", "structure": {"cell": {"a": 6.532}, "sites": [["Nb", "4a", 0, 0, 0], ["Ni", "4c", 0.25, 0.25, 0.25], ["Ni", "16e", 0.6243, 0.6243, 0.6243]], "relaxed_in": "r²SCAN", "starting_structure": "a calculated one from the Alexandria database"}, "values": {"sites": {"Nb": {"Vzz_1e21_V_per_m2": 0.0}, "Ni1": {"Vzz_1e21_V_per_m2": 0.0}, "Ni2": {"Vzz_1e21_V_per_m2": -1.17, "asymmetry": 0.0, "Vzz_axis": "along ⟨111⟩", "isotope": "61Ni", "quadrupole_coupling_size_MHz": 4.59, "highest_NQR_line_MHz": 2.29}}}, "ground_state": {"method": "r²SCAN", "program": "our DFT code", "energy_above_hull_meV_per_atom": 11, "magnetic_order": "ferromagnetic", "kind_of_order_is_decided_in_this_method": false}, "notes_on_the_results": {"notes": ["By Löwdin's projections, Ni2's d orbitals hold 8.82 electrons, and dxy + dx²−y² − (dxz + dyz)/2 − dz² is +0.07, with z along the axis of Vzz. These counts move charge from anions to cations, so they compare only between sites with like neighbours, and to about 0.03 electron. A positive imbalance makes Vzz more positive, but uneven p orbitals, which aren't counted, often outweigh it.", "The gradient at Ni2 is less sure than the known error says. In our repeats of gradients over 0.3 × 10²¹ V/m² that passed our other checks, our DFT code's and VASP's sizes differed by over a quarter at 17 of 48 sites of Ni and 12 of 44 of Ir, against 4% of all others.", "The remaining notes are on the crystal's structure and ground state.", "The magnetic order is undecided, since the lowest states are too close to rank with confidence. DFT often gives a metal weak moments that the real one lacks, so this one's may not be real."]}, "run_times": {"this_property": ["Our DFT code, r²SCAN single point with electric field gradients (6 atoms, 18×18×18 k-mesh, spin-polarised): 60 s on 16 vCPUs (AMD EPYC).", "Our DFT code, r²SCAN single point with electric field gradients (6 atoms, 14×14×14 k-mesh, spin-polarised): 1.8 min on 4 vCPUs (AMD EPYC).", "Our DFT code, r²SCAN single point (6 atoms, 11×11×11 k-mesh, spin-polarised): 2.1 min on 4 vCPUs (Intel Xeon).", "Together these used 32 vCPU-minutes."]}}